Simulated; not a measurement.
{"formula": "Na2Ca3Br8", "space_group": "C2/m", "property": "Bader charges", "method": {"name": "r²SCAN+rVV10, with Bader's analysis of the density", "program": "our DFT code", "known_error": "In our tests on over 100 crystals, our DFT code's and VASP's mean charges of an element differed by 0.01 e in the median, and by about 0.3 e at most, in perchlorates, where our DFT code's match a calculation with all the electrons."}, "notes": ["A Bader charge is not an oxidation state: in a salt it's usually smaller, and in an alloy it also counts how the atoms share the space.", "Our own script averages the atoms' charges, and gives any maximum of the density on a bond between two like atoms of a non-metal or metalloid to those atoms.", "The remaining notes are on the crystal's structure and ground state.", "The gap of a halide in r²SCAN+rVV10 is typically 25 to 35% too narrow, by our tests."], "caution": "The crystal's structure or ground state is in some doubt; see the notes after the results.", "structure": {"cell": {"a": 13.383, "b": 8.446, "c": 7.217, "beta": 92.49}, "sites": [["Na", "4i", 0.2825, 0, 0.9769], ["Ca", "2a", 0, 0, 0], ["Ca", "4h", 0, 0.2547, 0.5], ["Br", "4i", 0.1198, 0, 0.3385], ["Br", "4i", 0.3789, 0, 0.6369], ["Br", "8j", 0.126, 0.2319, 0.8375]], "relaxed_in": "r²SCAN+rVV10", "starting_structure": "a calculated one from the Alexandria database"}, "values": {"mean_charges_e": {"Na": 0.88, "Ca": 1.56, "Br": -0.8}, "mean_basin_volumes_Å3": {"Na": 10.0, "Ca": 13.6, "Br": 42.7}}, "ground_state": {"method": "r²SCAN+rVV10", "program": "our DFT code", "energy_above_hull_meV_per_atom": 19, "magnetic_order": "none"}, "notes_on_the_results": {"notes": ["The remaining notes are on the crystal's structure and ground state.", "The crystal's relaxation moved far from the starting structure."]}, "run_times": {"this_property": ["Our DFT code, r²SCAN+rVV10 single point with Bader charges (13 atoms, 96 k-points): 9 s on 16 vCPUs (AMD EPYC)."]}}